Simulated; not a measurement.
{"formula": "MnTe6O13", "space_group": "R-3", "property": "magnetocrystalline anisotropy and orbital moments", "method": {"name": "r²SCAN with spin–orbit coupling, in the projected form, by second variation", "program": "dft", "known_error": "On insulators with first-row d³ or high-spin d⁵ ions in our tests, it missed the measured anisotropy by up to 0.35 meV per magnetic atom. On eight of those in the DFT code, second variation missed by up to 0.13 meV, which was half of that crystal's measured value, and gave the wrong sign for one with a tiny anisotropy. r²SCAN has no unique form for spins that can tilt. On 60 random magnets with small cells, in the DFT code but with older PAW data and coarser k-meshes, the spin–orbit part in its multicollinear form, which we trust less, differed from the projected form's by a median of 21%, and had the other sign for 6. In the projected form, second variation came within 10% of self-consistent runs for 56 of the 58 of those that had both."}, "notes": ["Spin–orbit coupling is added to the collinear state by second variation. In r²SCAN the spin moments within atomic spheres are Mn ±4.18 μB. This calculation leaves out the U, so its moments and gap differ from the ground state's. Without spin–orbit coupling, and on a rough k-mesh, the gap is about 2.2 eV.", "None of the insulators with first-row d³ or high-spin d⁵ ions that we set against measurement had a measured anisotropy over 0.3 meV per magnetic atom. Where the calculated one was larger, PBE and r²SCAN have differed by as much as a factor of two or three.", "The anisotropy is for 0 K, and includes the dipolar energy. We haven't tested the orbital moments against measurements.", "The remaining notes are on the crystal's structure and ground state.", "In our tests on oxides of divalent Mn or Ni, the gap in r²SCAN with a U was mostly too narrow, by up to 1.8 eV.", "r²SCAN+U can choose the wrong magnetic order, or give one to a crystal that really has none."], "caution": "Some of these results are doubtful; see the notes after them.", "values": {"anisotropy_constant_MJ_per_m3": 0.17, "anisotropy_energy_meV_per_magnetic_atom": 0.32, "easy_axis": "c", "direction_is_clear_of_the_known_error": false, "orbital_moments_μB": {"spins along c": {"Mn": 0.001}, "spins along a": {"Mn": 0.003}}}, "structure": {"cell": {"a": 10.28, "c": 19.419}, "sites": [["Mn", "6c", 0, 0, 0.2435], ["Te", "18f", 0.0604, 0.231, 0.9083], ["Te", "18f", 0.0839, 0.2372, 0.4032], ["O", "6c", 0, 0, 0.4098], ["O", "18f", -0.0006, 0.7481, 0.4461], ["O", "18f", 0.0492, 0.1962, 0.8141], ["O", "18f", 0.0537, 0.1816, 0.0711], ["O", "18f", 0.0884, 0.8819, 0.3077]], "relaxed_in": "r²SCAN+U (U = 1.7 eV on Mn)", "starting_structure": "a measured one from the Crystallography Open Database"}, "ground_state": {"method": "r²SCAN+U", "program": "dft", "energy_above_hull_meV_per_atom": 0, "magnetic_order": "antiferromagnetic"}, "notes_on_the_results": {"notes": ["In the calculated order, spins are opposed in all of the Mn–Mn pairs at 6.64 Å and in all at 6.88 Å. The real crystal's pattern can be another.", "The easy axis comes out as c. Spins at right angles to it, along a, cost 0.319 meV per magnetic atom more, so K = 0.172 MJ/m³, to within about 0.002 from the k-points and their smearing. In our tests on insulators semilocal functionals have missed by as much as this K, so which direction is easiest is in some doubt.", "In meV per magnetic atom, the energy along a less that along c is made of +0.316 from spin–orbit coupling in second variation and +0.003 from the dipolar fields between the atoms (without a sample's shape). Half the change in each element's spin–orbit energy is Mn +0.155, Te +0.159, O +0.004. That splits what two elements cause together equally between them, and would add up to the first part if second order were exact.", "Orbital moments are means over a site's atoms, projected on orthogonalised (Löwdin) atomic orbitals, in second variation, and positive where parallel to the atom's spin.", "The dipolar part is summed over the spin density of the run without spin–orbit coupling. It leaves out each atom's field on itself, taking an atom to be all the points that lie nearest to it. With touching spheres as the atoms, it would be +0.006 meV per magnetic atom, in place of +0.003.", "In its projected form, r²SCAN sees the spin density only along the direction that is being tested, so a tilt of the spins away from that direction has no exchange field.", "The finest k-mesh has 216 points, with a smearing of 0.05 eV. The directions are compared by their free energies at that smearing. The PAW data and the cutoff, of 594 eV, are the defaults of the DFT code."]}, "run_times": {"this_property": ["r²SCAN single point (40 atoms, 3×3×3 k-mesh, spin-polarised): 29 s on 8 vCPUs (Intel Xeon).", "NumPy and SciPy, dipolar sum over the spin density: 27 s on 8 vCPUs (Intel Xeon).", "r²SCAN single point with force-theorem magnetic anisotropy, continued from the converged state (40 atoms, 3×3×3 k-mesh, 6×6×6 k-mesh for the non-self-consistent bands, spin-polarised): 4.4 min on 8 vCPUs (Intel Xeon).", "Together these used 43 vCPU-minutes."]}}